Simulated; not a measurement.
{"formula": "PbAmF7", "space_group": "P2_1", "property": "electric field gradients and quadrupole couplings", "method": {"name": "r²SCAN", "program": "dft", "known_error": "In our tests on 74 crystals, none a known magnet or with a U, 83 quadrupole couplings lay typically 10% from the measured ones, but small ones can be far off, and in four salts with nearly degenerate d orbitals Fe's Mössbauer splittings were mostly 1.6 to 3 times too large."}, "notes": ["The gradients are for atoms at rest. Vzz is the tensor's principal value of largest size. A site's number counts its element's sites in the structure's order.", "Spin–orbit coupling is left out, which can move the gradients at and beside Pb and Am. In our tests it moved some heavy elements' by next to nothing, and Bi's in Bi₂Se₃ by over half.", "We haven't compared a gradient at Pb with measurement, so the known error doesn't cover it.", "The gradients are those of the magnetic state, whose order, uneven filling of the orbitals or slight distortion can give a site a gradient or an asymmetry that the structure's symmetry forbids. Where it makes a site's atoms differ, the largest is given.", "The remaining notes are on the crystal's structure and ground state.", "Nearly all the compounds of Am from which the hull is built are copies of like elements' compounds, so a missing competing phase is likelier than usual.", "A partly filled 5f shell has several states in r²SCAN, and a calculation can end in one that is up to 0.1 eV per atom above the lowest, with another gap and another ranking of the magnetic orders. In our tests against measurement, r²SCAN bound trivalent americium too weakly, by about 0.8 eV for each Am atom, and tetravalent by 0.4. So it can make americium divalent where it really isn't.", "The ground state's moments on americium are the spins alone, without the orbital moments that spin–orbit coupling brings. In trivalent americium, the usual kind, the orbital moment cancels the spin, so americium may really have no moment.", "r²SCAN puts the filled 5f levels of americium too high and the empty ones too low, so the real gap may be much wider than r²SCAN's, as it was by 1.5 to 2 eV in our tests of three dioxides.", "The ground state's band edges weren't searched for again with spin–orbit coupling, so its gap with that may be too wide. The ground state's two gaps alone don't show whether spin–orbit coupling has inverted the bands.", "With spin–orbit coupling a gap in r²SCAN is usually too narrow, unless the bands are inverted, so it needn't be nearer the real one than the gap without.", "r²SCAN can choose the wrong magnetic order, or give one to a crystal that really has none."], "caution": "Some of these results are doubtful; see the notes after them.", "values": {"sites": {"Pb": {"Vzz_1e21_V_per_m2": -3.97, "asymmetry": 0.98}, "Am": {"Vzz_1e21_V_per_m2": null}, "F1": {"Vzz_1e21_V_per_m2": 14.5, "asymmetry": 0.08, "Vzz_axis": "towards a neighbouring Pb"}, "F2": {"Vzz_1e21_V_per_m2": 14.3, "asymmetry": 0.08, "Vzz_axis": "towards a neighbouring Pb"}, "F3": {"Vzz_1e21_V_per_m2": 15.0, "asymmetry": 0.12, "Vzz_axis": "towards a neighbouring Pb"}, "F4": {"Vzz_1e21_V_per_m2": 15.9, "asymmetry": 0.03, "Vzz_axis": "towards a neighbouring Pb"}, "F5": {"Vzz_1e21_V_per_m2": 14.3, "asymmetry": 0.07, "Vzz_axis": "towards a neighbouring Pb"}, "F6": {"Vzz_1e21_V_per_m2": 14.7, "asymmetry": 0.13, "Vzz_axis": "towards a neighbouring Pb"}, "F7": {"Vzz_1e21_V_per_m2": 6.24, "asymmetry": 0.27, "Vzz_axis": "towards a neighbouring Am"}}}, "structure": {"cell": {"a": 6.263, "b": 5.85, "c": 8.455, "beta": 102.03}, "sites": [["Pb", "2a", 0.1886, 0, 0.2714], ["Am", "2a", 0.344, 0.991, 0.81], ["F", "2a", 0.031, 0.2277, 0.735], ["F", "2a", 0.0842, 0.7052, 0.7349], ["F", "2a", 0.1274, 0.9872, 0.0204], ["F", "2a", 0.2429, 0.9861, 0.5217], ["F", "2a", 0.3711, 0.3031, 0.2893], ["F", "2a", 0.4632, 0.7938, 0.2847], ["F", "2a", 0.476, 0.6855, 0.9712]], "relaxed_in": "r²SCAN", "starting_structure": "a guess, made by putting other elements into another crystal's structure, with its cell estimated from like compounds, by learned potentials and a fit to DFT's volumes"}, "ground_state": {"method": "r²SCAN", "program": "dft", "energy_above_hull_meV_per_atom": 36, "magnetic_order": "antiferromagnetic"}, "notes_on_the_results": {"notes": ["In 10²¹ V/m², Vzz comes out as +11.6 (asymmetry 0.60) at Am. That isn't given as a value, since the f shell may be partly filled, and this calculation can't be relied on for which of its orbitals are filled.", "By Löwdin's projections, F3's p orbital along the axis of Vzz holds 1.71 electrons, and the two across it 1.93 each on average; F4's p orbital along the axis of Vzz holds 1.71 electrons, and the two across it 1.93 each on average; F6's p orbital along the axis of Vzz holds 1.72 electrons, and the two across it 1.93 each on average. These counts move charge from anions to cations, so they compare only between sites with like neighbours, and to about 0.03 electron. In our tests such counts followed large changes of a gradient, but not always those of about 10%.", "Where the asymmetry is near 1, Vzz's sign and axis say little."]}, "run_times": {"this_property": ["r²SCAN single point with electric field gradients (36 atoms, 72 k-points, spin-polarised): 3.1 min on 16 vCPUs (Intel Xeon).", "r²SCAN single point (36 atoms, 72 k-points, spin-polarised): 4.2 min on 16 vCPUs (Intel Xeon).", "Together these used 1.9 vCPU-hours."]}}